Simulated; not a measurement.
{"material": "amorphous Pd₄₀Cu₂₀Ni₂₀P₂₀", "nominal_atomic_percent": {"Cu": 20.0, "Ni": 20.0, "P": 20.0, "Pd": 40.0}, "how_its_cells_were_made": "The learned potential PET-MAD-S 1.6 cooled 6 melts of about 100 atoms (starting temperature 1600 to 1700 K) at 18 K/ps, with its pressure corrected to DFT's, to 45% of their starting temperature, and then to 300 K in a few ps. VASP, in r²SCAN at one k-point, without spin, then relaxed each glass's atoms and volume at 0 K. So fast a quench leaves more disorder than a real glass has, and the composition may really crystallise or unmix.", "cells": 6, "density": {"method": "The volume that VASP's r²SCAN gave after the learned potential's quench.", "known_error": "Against 31 measured amorphous metals it was 3% high on average, and its root-mean-square error in a change was 9%.", "g_per_cm3": 9.19}, "resistivity": {"method": "Calculated by the Kubo–Greenwood formula, in r²SCAN without spin, by our plane-wave PAW DFT code, at 500 eV on a shifted 3×3×3 mesh. The formula's delta function is broadened to a half-width of 0.1 eV at 1/e of its height. The cells' conductivities are averaged over the axes and then over the cells. The structure is VASP's relaxed one, with no thermal motion, so the temperature enters only by the Fermi function. Spin–orbit coupling, localisation beyond the cell, and a real sample's impurities, voids and surfaces are left out.", "known_error": "It narrowly missed our bar on 93 measured amorphous metals with under 40% of Mn, Fe and Co. It was about 10% low on average, and the root-mean-square error of the logarithm was 26% (32% among films), against 53% for one constant. By a split made afterwards, the 71 that are based on transition metals give 21% against 28%, with 83% of clearly different pairs in the right order, where our bar is 85%. All ten that measure over 300 µΩ cm came out at 0.4 to 0.7 of that. Only one of the 93 held nitrogen, and none was a boride or phosphide of an early transition metal.", "numerical_tests": "In tests on other cells, a 4×4×4 mesh moved seven resistivities by −2 to +7%. In PBEsol, 200 atoms moved three glasses' by about 1%, and raised a better conductor's by 19%. Our own sum on VASP's matrix elements agreed within 3% in three cells, in r²SCAN and PBEsol.", "cautions": ["Some of these results are doubtful; see the notes after them."], "at_300_k_microohm_cm": 149.0, "its_standard_error_over_the_cells": 6.0, "by_cell_microohm_cm": {"1": 169.0, "2": 144.0, "3": 130.0, "4": 150.0, "5": 165.0, "6": 144.0}, "at_other_broadenings_microohm_cm": {"0.05 eV": 163.0, "0.2 eV": 145.0, "0.4 eV": 151.0}, "notes_on_the_results": {"cautions": ["In cells 1, 2 and 3, the program found no broadening at which the conductivity is level at 300 K.", "Among the checked alloys that were calculated at 100 to 200 µΩ cm, one constant did as well as this method (22%), so a small difference from another such alloy may not be real."]}}, "thermal_conductivity": {"method": "The electrons' part is from the same Kubo–Greenwood sums, in r²SCAN without spin, by our plane-wave PAW DFT code. The vibrations' part is by the harmonic theory of Allen and Feldman, in r²SCAN without spin, by our plane-wave PAW DFT code. That relaxed the atoms of cells 1 and 2 again, and found the force constants by perturbation theory, at 500 eV and Γ with the levels smeared by 0.2 eV. They were interpolated to 4×4×4 wavevectors, and the theory's delta function was given a standard deviation of 0.52 meV. The structure is frozen at every temperature. Anharmonicity and the long free paths of sound waves are left out.", "known_error": "It failed our check on 17 totals from laboratories, with a root-mean-square error of the logarithm of 44%, against 42% for a guess from one resistivity for all. Without one paper's three Fe–Sn films, whose values are indirect, those are 27 and 39%. By a split made afterwards, the seven non-magnetic ones, all bulk glasses of Zr or Pd, give 9 and 15%, but are too few to judge by. The electrons' part has the resistivity's error. In five non-magnetic glasses the vibrations' part was 0.4 to 0.8 of what the measured total leaves after the Wiedemann–Franz law. Only room temperature was compared.", "cautions": ["Some of these results are doubtful; see the notes after them."], "total_at_300_k_w_per_m_k": 5.59, "electrons_part_at_300_k_w_per_m_k": 4.98, "their_lorenz_number_v2_per_k2": 2.48e-08, "vibrations_part_at_300_k_w_per_m_k": 0.61, "total_by_temperature_w_per_m_k": {"100 K": 2.12, "150 K": 3.01, "200 K": 3.88, "250 K": 4.74, "300 K": 5.59, "400 K": 7.27, "500 K": 8.95, "600 K": 10.6}, "notes_on_the_results": {"cautions": ["In cells 1 and 2, some interpolated modes away from Γ are imaginary, and are left out."]}}, "thermopower": {"method": "The same Kubo–Greenwood sums, in r²SCAN without spin, by our plane-wave PAW DFT code.", "known_error": "It isn't converged in the mesh or the broadening, and halving or doubling that flipped its sign in about a third of 270 alloys. In three papers' nine glasses, eight of them based on Ca or Ga, its sign was right, and its root-mean-square error was 4 µV/K, against 6 for guessing zero. It didn't follow their changes with composition.", "at_300_k_microvolt_per_k": -0.5, "its_standard_error_over_the_cells": 1.0, "at_other_broadenings_microvolt_per_k": {"0.05 eV": -1.4, "0.2 eV": 1.5}}, "density_of_states": {"method": "Our sums over the same levels, in r²SCAN without spin, by our plane-wave PAW DFT code, each broadened by exp(−x²/s²) with s = 0.15 eV, and counting both spins.", "known_error": "It wasn't checked against measurements. A measured Sommerfeld coefficient is larger than the bare one, by the electrons' coupling to vibrations and spins.", "at_the_fermi_level_per_ev_and_atom": 0.42, "bare_sommerfeld_coefficient_mj_per_k2_and_mole_of_atoms": 1.0, "by_depth_below_the_fermi_level_per_ev_and_atom": {"0.5 eV": 0.66, "1 eV": 1.43, "1.5 eV": 1.92, "2 eV": 1.97, "2.5 eV": 1.9, "3 eV": 1.83, "3.5 eV": 1.76, "4 eV": 1.63, "4.5 eV": 1.32, "5 eV": 0.51, "5.5 eV": 0.48, "6 eV": 0.62, "6.5 eV": 0.51, "7 eV": 0.45, "7.5 eV": 0.35, "8 eV": 0.04}}, "thermodynamics": {"method": "Our harmonic sums over the modes of cells 1 and 2, in r²SCAN without spin, by our plane-wave PAW DFT code, at constant volume and with no part for electrons or spins.", "known_error": "They weren't checked against measurements. They leave out anharmonicity, expansion, the glass transition and the configurational entropy.", "heat_capacity_j_per_g_k": {"100 K": 0.209, "150 K": 0.263, "200 K": 0.291, "250 K": 0.306, "300 K": 0.316, "400 K": 0.326, "500 K": 0.331, "600 K": 0.334}, "vibrational_entropy_at_300_k_j_per_k_and_mole_of_atoms": 34.2, "zero_point_energy_mev_per_atom": 33.0}, "run_times": ["r²SCAN ground state and Kubo–Greenwood sums in our DFT code, 6 runs (100 atoms): 201 to 253 s each on 16 vCPUs (AMD EPYC).", "r²SCAN relaxation, perturbation theory and Allen–Feldman sums in our DFT code, 2 runs (100 atoms): 720 to 758 s each on 16 vCPUs (AMD EPYC)."]}